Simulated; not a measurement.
{"formula": "YAgW2O8", "space_group": "P-1", "property": "Bader charges", "method": {"name": "r²SCAN, with Bader's analysis of the density", "program": "our DFT code", "known_error": "In our tests on over 100 crystals, our DFT code's and VASP's mean charges of an element differed by 0.01 e in the median, and by about 0.3 e at most, in perchlorates, where our DFT code's match a calculation with all the electrons."}, "notes": ["Sites are numbered by element in the order of the structure's list, and are given only where an element's atoms differ by 0.05 e or more.", "A Bader charge is not an oxidation state: in a salt it's usually smaller, and in an alloy it also counts how the atoms share the space.", "Our own script averages the atoms' charges, and gives any maximum of the density on a bond between two like atoms of a non-metal or metalloid to those atoms.", "The values leave out spin–orbit coupling.", "The remaining notes are on the crystal's structure and ground state.", "r²SCAN puts Cu's and Ag's filled d levels too high, so such a compound's gap is typically 0.8 to 1.5 eV too narrow, and can close."], "values": {"mean_charges_e": {"Ag": 0.77, "Y": 2.36, "W": 3.06, "O": -1.16}, "charges_of_unlike_sites_e": {"O1": -1.25, "O2": -1.07, "O3": -1.11, "O4": -1.19}, "mean_basin_volumes_Å3": {"Ag": 17.7, "Y": 12.6, "W": 9.3, "O": 13.2}}, "structure": {"cell": {"a": 5.199, "b": 5.708, "c": 6.3, "alpha": 63.64, "beta": 68.54, "gamma": 87.55}, "sites": [["Ag", "1a", 0, 0, 0], ["Y", "1e", 0.5, 0.5, 0], ["W", "2i", 0.2609, 0.8208, 0.481], ["O", "2i", 0.1303, 0.1916, 0.3137], ["O", "2i", 0.2482, 0.7138, 0.2614], ["O", "2i", 0.2894, 0.5221, 0.7315], ["O", "2i", 0.3881, -0.0309, 0.7196]], "relaxed_in": "r²SCAN", "starting_structure": "a calculated one from the Materials Project"}, "ground_state": {"method": "r²SCAN", "program": "our DFT code", "energy_above_hull_meV_per_atom": 51, "magnetic_order": "none"}, "notes_on_the_results": {"notes": ["The remaining notes are on the crystal's structure and ground state.", "The crystal lies 51 meV per atom above another structure of this formula, one from the Materials Project in space group C2/m."]}, "run_times": {"this_property": ["Our DFT code, r²SCAN single point with Bader charges (12 atoms, 294 k-points): 13 s on 16 vCPUs (AMD EPYC)."]}}